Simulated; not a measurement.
{"formula": "Na2O2·8H2O", "space_group": "C2/c", "property": "surface energy and band edges", "of": {"face": "(1 0 0)", "termination": "H, with O at 0.31 Å beneath it as cut"}, "method": {"name": "r²SCAN+rVV10 on a slab, with HSE06 for the band edges that are marked so", "program": "dft", "known_error": "In our tests on ten faces, ionisation energies were on average 0.4 eV off in HSE06 and 0.8 in r²SCAN, and up to 1.1 and 1.7 too low (MgO), and seven faces' affinities 0.3 and 0.4 eV off on average, and up to 0.9 and 1.2; the surface energy is untested."}, "notes": ["Layers, chains or molecules can stay where the learned potential left them, with forces under the limit, so the outer atoms' moves are unsure.", "The cut breaks 11.4 Na–O (2.35 to 2.39 Å) and 5.7 O–H (0.97 Å) bonds per nm², for the two new faces together.", "The slab is bare and stoichiometric. A learned potential (PET-OMat) chose its cut and starting positions, from which r²SCAN+rVV10 relaxed it, with its middle held. A reconstruction may have been missed.", "The remaining notes are on the crystal's structure and ground state.", "The gap in r²SCAN+rVV10 is typically 20 to 30% too narrow, by our tests."], "caution": "Some of these results are doubtful; see the notes after them.", "structure": {"cell": {"a": 14.143, "b": 6.391, "c": 11.007, "beta": 118.23}, "sites": [["Na", "8f", 0.2014, 0.0057, 0.432], ["O", "8f", 0.0192, 0.4772, 0.6983], ["O", "8f", 0.0419, 0.1623, 0.4164], ["O", "8f", 0.1118, 0.1264, 0.7043], ["O", "8f", 0.1449, 0.3035, 0.014], ["O", "8f", 0.2128, 0.3404, 0.3438], ["H", "8f", 0.0215, 0.3075, 0.3753], ["H", "8f", 0.0688, 0.174, 0.5157], ["H", "8f", 0.0542, 0.0202, 0.6655], ["H", "8f", 0.0766, 0.2616, 0.7087], ["H", "8f", 0.081, 0.3689, 0.9347], ["H", "8f", 0.1195, 0.2583, 0.0771], ["H", "8f", 0.1441, 0.4136, 0.2855], ["H", "8f", 0.2375, 0.1307, 0.6923]], "relaxed_in": "r²SCAN+rVV10", "starting_structure": "a measured one from the Crystallography Open Database", "slab": {"atoms": 168, "thickness_A": 18.7, "surface_cell": {"a": 6.39, "b": 11.01, "gamma": 90.0}}}, "values": {"surface_energy_J_per_m2": 0.39, "ionisation_energy_eV": 4.68, "electron_affinity_eV": 0.36, "ionisation_energy_hse06_eV": 5.52, "electron_affinity_hse06_eV": -0.1, "tensile_surface_stress_averaged_over_directions_N_per_m": 0.1, "outer_atoms_move_out_from_slab_middle_A": {"H": -0.23}}, "ground_state": {"method": "r²SCAN+rVV10", "program": "dft", "energy_above_hull_meV_per_atom": 16, "magnetic_order": "none"}, "notes_on_the_results": {"notes": ["Relaxing forms new O–H bonds of 0.97 Å in place of severed ones.", "It moves H atoms by up to 3.0 Å, so the values are of a face that has rearranged, and may no longer end as it was cut.", "The surface energy isn't converged with thickness: a thinner slab gives 0.45 J/m².", "The surface stress isn't converged with thickness: a thinner slab gives -0.1 N/m.", "The remaining notes are on the crystal's structure and ground state.", "Its volume ends 7% smaller than in the measured structure from which it began. The calculation leaves out thermal and zero-point expansion."]}, "run_times": {"this_property": ["The learned potential PET-OMat, first guess at the structure, which DFT may not use (56 atoms): 14 s on 4 vCPUs (Intel Xeon).", "The learned potential PET-OMat, screening and relaxations of candidate slabs, 4 runs: from 5.2 min (at most 128 atoms, 1 face) to 21 min (at most 200 atoms, 6 faces) on 16 vCPUs (Intel Xeon), summing to 51 min.", "r²SCAN+rVV10 relaxation in a fixed cell, 6 runs (cell with vacuum): from 37 s (112 atoms, 9 k-points, 11 steps) to 81 s (168 atoms, 6 k-points, 18 steps) on 16 vCPUs (AMD EPYC), summing to 5.6 min.", "r²SCAN+rVV10 single point, 13 runs: from 6 s (56 atoms, 40 k-points) to 47 s (168 atoms, 8 k-points, cell with vacuum) on 16 vCPUs, summing to 4.5 min.", "r²SCAN+rVV10 single point with band energies, 5 runs: from 5 s (56 atoms, 12 k-points, bands at 1 k-point) to 74 s (168 atoms, 12 k-points, bands at 20 k-points, cell with vacuum) on 16 vCPUs (AMD EPYC), summing to 3.0 min.", "HSE06 single point with band energies (56 atoms, 12 k-points, bands at 4 k-points): 19 s on 16 vCPUs (AMD EPYC).", "HSE06 single point, 3 runs (112 atoms, cell with vacuum): from 41 s (4 k-points) to 45 s (2 k-points) on 16 vCPUs (AMD EPYC), summing to 2.1 min.", "Together these used 18 vCPU-hours.", "These runs were for 3 cuts of its faces together."]}}